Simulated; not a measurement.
{"formula": "AgGeSiP3", "space_group": "Cm", "property": "lattice thermal conductivity", "of": {"temperature_K": 600}, "method": {"name": "the phonons' Boltzmann equation with three-phonon, four-phonon and isotope scattering but none by electrons, and wave-like tunnelling between branches, on forces from r²SCAN", "program": "The DFT code, phono3py 4.13 and FourPhonon 1.3, with our own scripts for the force constants", "known_error": "In our test of r²SCAN near 300 K on 44 crystals that are bonded in three dimensions, it lay typically 13% above single crystals' measured values and 50% above polycrystals', and one in ten was off by a factor of 2. None of those was a metal or a magnet, or held hydrogen."}, "notes": ["Ge and Si are ordered here on sites with like surroundings, over which a real sample may mix them at random. The conductivity is the ordered model's. Scattering by disorder is left out, so the disordered alloy's may be several times lower, above all where it mixes unlike masses.", "The conductivity is a mean over directions, for the perfect lattice as it is at 0 K, whether or not that survives to this temperature.", "The force constants were fitted to the forces in 244 randomly displaced supercells, without the long-range forces of Born charges, which need a gap.", "In r²SCAN the crystal has no gap, or one of under 0.1 eV. Heat that electrons carry, which is most of a good metal's, is left out, and so is their scattering of phonons. In our test, InAs, InSb and black phosphorus, whose calculated gaps are under 0.1 eV, came within 13% of their measured conductivities. Cu, TiC and θ-TaN came within 15% of the lattice's part in published calculations that have that scattering, but W was 4 times as high. Al was about 2 to 3.5 times as high as published even without it. TiN, HfN, TaC and NbC, which were checked for their high values, were 4 to 9 times as high as published lattice parts.", "The strongest bonds set the cubic forces' share, which says little of a loosely held atom.", "The carriers' medians are weighted by the heat that each mode carries, and that of the free path needn't be the product of the other two. These medians follow whichever modes still carry the heat, so more scattering can raise them.", "Branches are counted from the lowest at each wavevector.", "The phonons' mesh has 1,870 wavevectors, and a listed mode's share of the heat is that of all its equivalent wavevectors together. The modes nearest Γ also stand for the longer waves that the mesh misses, so their shares, and those of the lowest frequencies, depend on the mesh. The four-phonon rates are sampled at random, so the lifetime and share of a mode that is scattered mostly that way can be far off.", "Tunnelling between branches is in the conductivity, and is left out of the shares of the heat and of the medians.", "The grains' walls are taken to scatter every phonon. The values by axis within one grain have the bulk crystal's tunnelling.", "An element's sites are numbered in the order in which the structure lists them.", "The heat capacity and the diffusivity too are the vibrations' alone.", "The supercells' electrons are smeared by 0.2 eV, which weakens any anomaly that comes from the Fermi surface.", "Wavevectors q are in the reciprocal axes of the conventional cell."], "caution": "The crystal's structure or ground state is in some doubt; see the notes after the results.", "structure": {"cell": {"a": 12.743, "b": 3.753, "c": 5.608, "beta": 115.89}, "sites": [["Ag", "2a", 0, 0, 0], ["Ge", "2a", 0.3336, 0, 0.3368], ["Si", "2a", 0.6635, 0, 0.665], ["P", "2a", 0.1735, 0, 0.9139], ["P", "2a", 0.5033, 0, 0.2928], ["P", "2a", 0.8218, 0, 0.5803]], "relaxed_in": "r²SCAN", "starting_structure": "a calculated one from the Open Quantum Materials Database"}, "values": {"conductivity_W_per_m_K": 4.8, "conductivity_by_axis_W_per_m_K": {"a": 3.8, "b": 6.3, "c": 3.9}, "principal_conductivities_W_per_m_K": [3.7, 4.3, 6.3], "isotopically_pure_conductivity_W_per_m_K": 4.8, "conductivity_in_100_nm_grains_W_per_m_K": 2.6, "conductivity_by_axis_within_one_100_nm_grain_W_per_m_K": {"a": 1.7, "b": 4.4, "c": 1.7}, "frequency_below_which_heat_is_carried_in_100_nm_grains_cm-1": {"50%": 68, "90%": 174}, "percent_of_heat_by_the_lowest_three_branches_in_100_nm_grains": 54, "lattice_thermal_diffusivity_mm2_per_s": 2.4, "isochoric_heat_capacity_MJ_per_m3_K": 1.98, "heat_carriers": {"median_free_path_nm": 81, "median_speed_km_per_s": 2.9, "median_lifetime_ps": 25, "percent_of_heat_capacity_that_carries_half_the_heat": 0.35}, "frequency_below_which_heat_is_carried_cm-1": {"50%": 39, "90%": 144}, "percent_of_heat_by_frequency_cm-1": {"0 to 20": 12, "20 to 40": 39, "40 to 60": 16, "60 to 80": 9, "80 to 100": 6, "100 to 120": 5, "120 to 140": 3, "140 to 160": 3, "160 to 180": 2, "180 to 200": 1, "over 200": 4}, "percent_of_heat_by_branch": {"1": 22, "2": 36, "3": 16, "4": 10, "5": 3, "6": 3, "7 to 18": 11}, "modes_that_carry_the_most_heat": [{"branch": 2, "at": "q = (0, 0, 1/11)", "equivalent_wavevectors": 2, "frequency_cm-1": 21, "speed_km_per_s": 3.4, "lifetime_ps": 250, "percent_of_heat": 4.4}, {"branch": 2, "at": "q = (1/5, 0, −1/11)", "equivalent_wavevectors": 2, "frequency_cm-1": 20, "speed_km_per_s": 3.3, "lifetime_ps": 210, "percent_of_heat": 3.6}, {"branch": 2, "at": "q = (1/5, 0, 0)", "equivalent_wavevectors": 2, "frequency_cm-1": 21, "speed_km_per_s": 3.6, "lifetime_ps": 180, "percent_of_heat": 3.3}, {"branch": 3, "at": "q = (1/5, 0, 0)", "equivalent_wavevectors": 2, "frequency_cm-1": 36, "speed_km_per_s": 5.8, "lifetime_ps": 62, "percent_of_heat": 3.1}, {"branch": 1, "at": "q = (0, 1/17, 0)", "equivalent_wavevectors": 2, "frequency_cm-1": 12, "speed_km_per_s": 2.2, "lifetime_ps": 380, "percent_of_heat": 2.6}, {"branch": 2, "at": "q = (0, 1/17, 0)", "equivalent_wavevectors": 2, "frequency_cm-1": 19, "speed_km_per_s": 3.5, "lifetime_ps": 150, "percent_of_heat": 2.5}, {"branch": 3, "at": "q = (1/5, 0, −1/11)", "equivalent_wavevectors": 2, "frequency_cm-1": 37, "speed_km_per_s": 5.7, "lifetime_ps": 43, "percent_of_heat": 2.1}, {"branch": 1, "at": "q = (1/5, 0, 0)", "equivalent_wavevectors": 2, "frequency_cm-1": 13, "speed_km_per_s": 2.3, "lifetime_ps": 260, "percent_of_heat": 2.0}], "heat_capacity_weighted_anharmonic_linewidth_percent_of_frequency": 2.5, "cubic_forces_at_classical_thermal_displacements_percent_of_harmonic": 24, "four_phonon_percent_of_heat_carrying_phonons_scattering": 18, "tunnelling_percent_of_conductivity": 2}, "ground_state": {"method": "r²SCAN", "program": "dft", "energy_above_hull_meV_per_atom": 22, "magnetic_order": "none"}, "notes_on_the_results": {"notes": ["The direction of the lowest principal value lies 27° from a.", "The conductivity would be 24% higher without four-phonon scattering, and 1% lower in the relaxation-time approximation.", "Our own correction for the longest sound waves, which phono3py's mesh samples poorly, gives 17% of the conductivity.", "Tunnelling isn't calculated again for the mean values without four-phonon scattering, with one isotope of each element and in grains, but is held at 0.11 W/(m K).", "By the fitted force constants, the lowest optical mode at Γ is 54 cm⁻¹, moving the atoms mostly along b, with 49% of its kinetic energy on Ag, 24% on P and 21% on Ge; and the lowest mode of the waves that double the cell, at q = (1, 0, 1/2), is 43 cm⁻¹, moving the atoms mostly along b, with 84% of its kinetic energy on Ag and 16% on P (15% on P2).", "A separate calculation of its harmonic spectrum, by frozen waves, found no imaginary mode at its own wavevectors.", "The remaining notes are on the crystal's structure and ground state.", "The ground state's bands, in r²SCAN, touch or overlap only slightly, and that functional can close a real gap."]}, "run_times": {"this_property": ["Drawing of randomly displaced supercells: 2 s on 4 vCPUs (AMD EPYC).", "r²SCAN single point, 234 runs: from 6 s (18 atoms, 48 k-points) to 40 s (30 atoms, 96 k-points) on 16 vCPUs (AMD EPYC), summing to 54 min.", "r²SCAN single point, 14 runs (18 atoms, 45 k-points): 22 to 30 s each on 4 vCPUs (AMD EPYC), summing to 6.3 min.", "phono3py and FourPhonon, phonon Boltzmann transport with three-phonon scattering and randomly sampled four-phonon processes, after a fit of force constants to given forces (6 atoms, 1,870 three-phonon q-points): 4.2 min on 16 vCPUs (Intel Xeon).", "Together these used 16 vCPU-hours."]}}